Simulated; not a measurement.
{"formula": "MgPd3B", "space_group": "Cm", "property": "optical response and colour of a metal", "method": {"name": "r²SCAN", "program": "dft", "known_error": "In our tests on 21 metals, its reflectance near 633 nm missed the measured one by 4 percentage points in the median, but by 19 to 28 in copper, TiN and AuAl₂, and in an earlier test by 38 in VN."}, "notes": ["The spectrum is that of independent particles, without local fields or spin–orbit coupling. The free electrons' damping isn't calculated, but taken as 0.1 eV. The transitions between bands are smeared by 0.1 eV, and their lifetimes, which would smooth peaks and dips, are left out.", "A reflectance is a flat surface's at normal incidence, and the colour is that of its mirror reflection in daylight. They and ε are means over polarisations. The film is free-standing and has that mean ε, and the sunlight is AM1.5G. The sphere is far smaller than the wavelength, and a value for a range is a mean over photon energy.", "The lowest plasmon is taken as the first energy at which ε₁ rises through zero with an ε₂ under 2, or under 5 if that zero is sharp. The strongest peak of energy loss can lie far higher. Over 8 eV ε₁ often grazes zero, so the plasmon can be many eV wide, and another zero could have counted. Its energy hasn't been tested against measurement."], "structure": {"cell": {"a": 8.196, "b": 7.89, "c": 5.58, "beta": 129.05}, "sites": [["Mg", "2a", 0, 0, 0], ["Mg", "2a", 0.4523, 0, 0.9987], ["Pd", "2a", 0.0477, 0, 0.5398], ["Pd", "2a", 0.3995, 0, 0.4744], ["Pd", "4b", 0.2088, 0.3092, 0.4998], ["Pd", "4b", 0.2468, 0.2867, 0.0371], ["B", "4b", 0.4844, 0.2526, 0.5706]], "relaxed_in": "r²SCAN", "starting_structure": "a calculated one from the Alexandria database"}, "values": {"unscreened_plasma_energy_of_free_electrons_eV": 3.73, "least_unscreened_plasma_energy_over_polarisations_eV": 3.2, "polarisation_of_plasmon_and_onset": "in the direction in which the crystal conducts best", "lowest_plasmon_eV": 14.87, "interband_onset_eV": null, "reflectance_percent": {"450 nm": 49, "550 nm": 48, "633 nm": 52, "650 nm": 53}, "permittivity_at_633_nm": {"ε1": -2.8, "ε2": 13}, "interband_ε2": {"0.5 eV": 68, "0.75 eV": 48, "1 eV": 33, "1.25 eV": 31, "1.5 eV": 22, "2 eV": 13, "3 eV": 12, "5 eV": 5.9}, "plasmonic_quality_−ε1/ε2_at_633_nm": 0.21, "colour_CIELAB": {"L*": 75, "a*": 3, "b*": 0, "C*": 3}, "sunlight_absorbed_by_an_opaque_piece_percent": 42, "daylight_through_a_10_nm_film_percent": 32, "width_of_hyperbolic_range_eV": 0.0, "absorption_of_a_small_sphere_in_water_um2_per_um3": {"400 to 700 nm": 19, "700 to 1350 nm": 5.8}, "mean_interband_ε2_from_800_to_2500_nm": 38}, "ground_state": {"method": "r²SCAN", "program": "dft", "energy_above_hull_meV_per_atom": 58, "magnetic_order": "none"}, "notes_on_the_results": {"notes": ["The free electrons' plasma energy is 3.73 eV (4.3 along b, 3.7 at 14° from c and 3.2 at 53° from a). The plasmon is given for light polarised in the direction in which the crystal conducts best. That polarisation's ε₁ first rises through zero at 2.19 eV, but with an ε₂ of 11 that is too damped to count as a plasmon. The lowest zero that is sharp, or has little loss, is the plasmon at 14.87 eV.", "For light polarised in the direction in which the crystal conducts best, the ε₂ of the transitions between bands is already over 1 at 0.3 eV, the lowest energy that is looked at, so no onset is given. A clear window, in which it stays under 1 just above the plasmon, is looked for only where the plasmon lies under 5 eV.", "At 633 nm, depending on the polarisation, the reflectance runs from 48 to 57%, a contrast of 9 points.", "The absorption of a small sphere of it in water has no strong, clear peak between 0.5 and 5 eV, but rises to 77 μm² per μm³ by 5 eV. The sphere's plasmon needs ε₁ near −3.5 and a small ε₂.", "From 6.61 eV to 7.50 eV, ε₁ is negative for one polarisation and positive for another, and that is the widest of several such stretches. But to count as hyperbolic it has to be larger in size than ε₂ in both, and no such range is 0.05 eV wide. Within that stretch it comes nearest at 7.20 eV, where ε is −0.32 + 3.7i along b and 0.80 + 4.1i nearly perpendicular to the ab plane."]}, "run_times": {"this_property": ["r²SCAN single point with independent-particle optics (10 atoms, 448 k-points, 142 bands, k·p interpolation between the k-points): 88 s on 16 vCPUs (Intel Xeon)."]}}